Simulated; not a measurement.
{"formula": "Na2MgZn2Se4", "space_group": "C2/m", "property": "band gap", "method": {"name": "HSE06, without phonons or spin–orbit coupling, but for the values that name the coupling", "program": "dft", "known_error": "In our tests on 150 semiconductors to which it gave 1 to 4 eV, HSE06 missed the measured gap by 0.3 eV on average, and was up to about 1 eV too narrow in ionic ones."}, "notes": ["Coordinates of k are in the reciprocal axes of the conventional cell."], "structure": {"cell": {"a": 15.253, "b": 3.904, "c": 7.556, "beta": 114.66}, "sites": [["Na", "4i", 0.1193, 0, 0.5414], ["Mg", "2a", 0, 0, 0], ["Zn", "4i", 0.3277, 0, 0.0207], ["Se", "4i", 0.2187, 0, 0.2033], ["Se", "4i", 0.4937, 0, 0.2418]], "relaxed_in": "r²SCAN", "starting_structure": "a calculated one from the Alexandria database"}, "values": {"band_gap_eV": 2.42, "gap_type": "indirect", "valence_top_at": "zone-boundary point k = (0.5, 0.5, 0)", "conduction_bottom_at": "Γ", "least_direct_gap_eV": 2.55, "least_direct_gap_at": "Γ", "band_gap_with_spin_orbit_eV": 2.42}, "ground_state": {"method": "r²SCAN", "program": "dft", "energy_above_hull_meV_per_atom": 46, "band_gap_eV": 2.08, "magnetic_order": "none"}, "notes_on_the_results": {"notes": ["Spin–orbit coupling doesn't change the gap in r²SCAN on this structure, and so is taken not to change HSE06's."]}, "run_times": {"this_property": ["HSE06 single point with band energies (9 atoms, 48 k-points, bands at 3 k-points): 24 s on 16 vCPUs (Intel Xeon).", "r²SCAN+SOC single point with band energies (9 atoms, 48 k-points, with a search for the band edges over many further k-points): 21 s on 16 vCPUs (Intel Xeon).", "Together these used 12 vCPU-minutes.", "Of these, the runs added for a study of the band edges with spin–orbit coupling (methods run: r²SCAN+SOC) used 5.6 vCPU-minutes.", "A calculation may also rest on runs that weren't added for it."]}}